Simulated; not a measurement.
{"step": "Si–Si + NH₃ → Si–NH₂ + H–Si", "site": "a vacancy of O", "place": "1.4 Å into the Si from interface 1, Si(001) under SiO₂", "stack": "SiO₂ on Si(001) (model 2)", "series": ["the reactions of one O vacancy (at O238, a vacancy of O) in a stack of SiO₂ on Si(001) (model 2), by the reagent"], "model": "The clean cell has 257 atoms and is 12.2 × 12.2 Å in the plane. It repeats 18 Å of Si and 12 Å of amorphous SiO₂, with no vacuum. In the plane the Si has r²SCAN's lattice constant (a = 5.444 Å). The film is one small, fully bonded network of about 2.2 g/cm³, which stands in for the glass. The channel's atoms with one, two and three bonds to O number 5, 4 and 3 at interface 1, and 3, 4 and 5 at interface 2. The cell is one of 48 networks that were annealed by switching bonds under a model of springs, with six H atoms on chosen sorts of site. The learned potential PET-MAD relaxed the lowest, and r²SCAN chose among eight for a low energy, a clean gap, a small field in the channel and a usual density. The cell was aged until 47 anneals and pushes with PET-MAD proposed nothing that r²SCAN put 0.01 eV lower. r²SCAN then relaxed its atoms and its period. A real interface has many local structures, and this is only one.", "method": "Plane-wave PAW DFT in our DFT code, with waves that fade out about a cutoff of 510 eV and end at 561, the one k-point (¼, ¼, ¼) and 0.01 eV of Gaussian smearing. A model of springs sketched routes for this step, with its possible partners and the sides from which they meet. PET-MAD and another learned potential followed those, and proposed 5 routes. The meta-GGA r²SCAN took a single point at each one's top, and relaxed the ends of each, with all atoms free in a fixed lattice. It ran a climbing-image nudged elastic band of five inner images on 2 of them, and the one with about the lowest top is given, with a preference for the named bonds and for low ends. The screened hybrid HSE06 then relaxed that route's ends and band again. The values in the double range-separated hybrid HISS are single points on HSE06's structures. The values in r²SCAN+rVV10 and the GGA RPBE are single points on r²SCAN's structures. The periodic images of each stage's fitted dipole are removed by this study's own model of layered dielectrics. Every functional's start, top and end were solved with a search for lower electronic states. This is one step at one site of one model, and another mechanism can be lower. The energies have no vibrations, tunnelling or temperature.", "known_errors": "Against 10 measured activation energies of H₂'s reaction with dangling bonds and of the H's loss, with zero-point terms, HSE06 was 0.35 eV off on average (16% of their size). That missed our marks, but beat predicting no change between like cases. The others' mean misses were: HISS 0.36 eV (17%), r²SCAN 0.39 eV (18%). At the Si and Ge of a channel, its barriers counted from H₂ in the gas were on average 0.33 eV too low (21%), and its energies to free an H atom 0.48 eV too high (18%). Some of the measured barriers count from H₂ dissolved in the oxide, which could move that first error by 0.1 eV (6%) either way. Those are all in Si, SiGe, SiC or SiO₂, and no other material's, passivant's or step's energy was checked. In 162 cases drawn at random, a wider search from another seed found a top over 0.1 eV lower in r²SCAN for 11, by up to 1.05 eV (65% of its barrier). In 124 cases, VASP's r²SCAN barrier on the same structures differed by 0.01 eV on average (0.9%). A site alone was relaxed once from the clean stack's structure, with no search for lower forms. ", "notes": ["In HSE06 and r²SCAN the step between the relaxed ends differs from its name, as Si161–N258 also breaks and Si153–N258 also forms.", "In HSE06 and r²SCAN an atom over 5 Å away moves by over 0.4 Å between the ends, so the energies may include a change in the stack itself."], "conventions": "The reaction energy is the end's less the start's. Each is this route's own local minimum, with the reactants or the products side by side, and their lowest form can lie well under it. Atoms keep their numbers in the clean stack, but for added ones and the site's own H, which follow those, and z runs across the layers. Each near atom is given in one periodic image, so a bond may cross the cell's edge. An IAO charge is an atom's charge in our DFT code's intrinsic atomic orbitals.", "bonds_in_HSE06": {"broken": ["Si5–Si128", "Si161–N258", "N258–H261"], "formed": ["Si5–N258", "Si128–H261", "Si153–N258"]}, "barrier_eV": {"HSE06": 1.31, "HISS": 1.39, "r²SCAN": 1.18, "r²SCAN+rVV10": 1.16, "RPBE": 1.13}, "reverse_barrier_eV": {"HSE06": 0.84, "HISS": 0.95, "r²SCAN": 0.82, "r²SCAN+rVV10": 0.81, "RPBE": 0.74}, "reaction_energy_eV": {"HSE06": 0.47, "HISS": 0.44, "r²SCAN": 0.36, "r²SCAN+rVV10": 0.35, "RPBE": 0.4}, "eV over the neutral site alone and NH₃ in the gas": {"start": {"HSE06": 0.09, "HISS": 0.02, "r²SCAN": -0.11, "r²SCAN+rVV10": -0.36, "RPBE": 0.69}, "top": {"HSE06": 1.4, "HISS": 1.42, "r²SCAN": 1.07, "r²SCAN+rVV10": 0.8, "RPBE": 1.82}, "end": {"HSE06": 0.56, "HISS": 0.47, "r²SCAN": 0.25, "r²SCAN+rVV10": -0.01, "RPBE": 1.08}}, "agreement_of_the_functionals": {"spread_of_the_barrier": "0.26 eV, or 20% of HSE06's barrier", "all_give_the_reaction_energy_one_sign": true}, "paths": {"HSE06": {"distance_along_it_angstrom": [0.0, 1.83, 3.68, 5.59, 7.79, 10.01, 11.17], "uncorrected_energy_eV": [0.0, 0.28, 0.29, 0.2, 0.73, 1.31, 0.47], "lengths_angstrom": {"Si5–Si128": [2.47, 2.44, 2.45, 2.46, 2.68, 3.74, 3.82], "Si5–N258": [3.7, 2.6, 2.17, 2.09, 2.05, 1.82, 1.8], "Si128–H261": [4.05, 3.96, 3.63, 2.91, 2.4, 1.78, 1.48], "Si153–N258": [3.56, 3.2, 3.24, 3.1, 2.92, 2.94, 2.08], "Si161–N258": [2.03, 3.24, 3.4, 3.4, 3.66, 4.32, 4.56], "N258–H261": [1.01, 1.01, 1.01, 1.01, 1.01, 1.24, 2.29]}}, "r²SCAN": {"distance_along_it_angstrom": [0.0, 1.52, 3.08, 5.34, 7.33, 9.16, 10.37], "uncorrected_energy_eV": [0.0, 0.27, 0.27, 0.21, 0.87, 1.19, 0.36], "lengths_angstrom": {"Si5–Si128": [2.47, 2.45, 2.45, 2.48, 2.89, 3.75, 3.85], "Si5–N258": [3.67, 2.78, 2.2, 2.16, 2.03, 1.84, 1.8], "Si128–H261": [4.0, 3.93, 3.63, 2.78, 2.31, 1.82, 1.48], "Si153–N258": [3.56, 3.18, 3.22, 3.08, 2.92, 2.95, 2.1], "Si161–N258": [2.04, 3.14, 3.35, 3.38, 3.71, 4.28, 4.56], "N258–H261": [1.02, 1.01, 1.01, 1.01, 1.02, 1.21, 2.31]}}}, "hydrogen's_vibrations_in_r²SCAN": {"moving_atoms_with_all_others_held": ["H261"], "harmonic_modes_per_cm": {"start": [1044, 1209, 3388], "top": [154, 1153, 1193], "end": [524, 597, 2239]}, "note": "The top's unstable mode needs atoms that are held here, so it isn't among these, and the top's zero-point term keeps a mode too many.", "zero_point_energy_to_add_eV": {"barrier": {"H": -0.195, "D": -0.138}, "reverse_barrier": {"H": -0.053, "D": -0.038}, "reaction_energy": {"H": -0.141, "D": -0.1}}}, "rates": {"about": "Estimates as (kT/h) exp(−barrier/kT), with any zero-point term above, and with no entropy or tunnelling. They are for atoms that already lie as at that end, so the supply of a reactant isn't in them. A barrier under 0.15 eV has none, nor has a path with no top between its ends, or an end that is held or that lies over a dip. The isotope ratio is from the harmonic partition functions of the modes above. An error of 0.1 eV is a factor of 18 at 125 °C, and of 6 at 400 °C.", "forward at 125 °C": {"log10_per_second": {"HSE06": -1.2, "HISS": -2.2, "r²SCAN": 0.5, "r²SCAN+rVV10": 0.7, "RPBE": 1.1}, "spread_in_decades": 3.3, "rate_over_that_with_D_for_every_moving_H": 4.0}, "forward at 400 °C": {"log10_per_second": {"HSE06": 4.8, "HISS": 4.2, "r²SCAN": 5.8, "r²SCAN+rVV10": 5.9, "RPBE": 6.1}, "spread_in_decades": 1.9, "rate_over_that_with_D_for_every_moving_H": 2.0}, "reverse at 125 °C": {"log10_per_second": {"HSE06": 3.0, "HISS": 1.6, "r²SCAN": 3.2, "r²SCAN+rVV10": 3.3, "RPBE": 4.2}, "spread_in_decades": 2.6, "rate_over_that_with_D_for_every_moving_H": 1.5}, "reverse at 400 °C": {"log10_per_second": {"HSE06": 7.3, "HISS": 6.4, "r²SCAN": 7.4, "r²SCAN+rVV10": 7.5, "RPBE": 8.0}, "spread_in_decades": 1.6, "rate_over_that_with_D_for_every_moving_H": 1.2}}, "electrons_in_HSE06": {"gap of Si, eV": 1.13, "start": {"iao_charges": {"N258": -0.72, "H259": 0.3, "H260": 0.32, "H261": 0.33, "Si5": 0.54, "Si128": -0.19}}, "top": {"iao_charges": {"N258": -0.77, "H259": 0.32, "H260": 0.34, "H261": 0.18, "Si5": 0.86, "Si128": -0.38}, "localised orbitals over the valence edge of Si": [{"eV": -0.04, "spin": "both", "filling": 1.0, "largest_shares": {"Si128": 0.23, "H261": 0.16, "N258": 0.09, "Si131": 0.05}}]}, "end": {"iao_charges": {"N258": -0.84, "H259": 0.32, "H260": 0.34, "H261": -0.11, "Si5": 0.85, "Si128": -0.01}}}, "ends_in_HSE06": {"start": [{"atom": "N258", "bonds_angstrom": {"H259": 1.014, "H261": 1.015, "H260": 1.017, "Si161": 2.033}, "bond_angles_degrees": [106.3, 106.8, 107.0, 107.4, 112.7, 116.2]}, {"atom": "H259", "bonds_angstrom": {"N258": 1.014}}, {"atom": "H260", "bonds_angstrom": {"N258": 1.017}}, {"atom": "H261", "bonds_angstrom": {"N258": 1.015}}, {"atom": "Si5", "bonds_angstrom": {"O226": 1.648, "Si111": 2.43, "Si128": 2.467, "Si120": 2.482}, "bond_angles_degrees": [98.6, 109.2, 111.1, 111.7, 111.8, 113.7]}, {"atom": "Si128", "bonds_angstrom": {"Si131": 2.351, "Si119": 2.355, "Si114": 2.385, "Si5": 2.467}, "bond_angles_degrees": [94.6, 98.9, 105.7, 108.0, 113.2, 136.5]}], "end": [{"atom": "N258", "bonds_angstrom": {"H259": 1.011, "H260": 1.013, "Si5": 1.796, "Si153": 2.084}, "bond_angles_degrees": [84.4, 107.9, 113.4, 114.9, 117.1, 117.7]}, {"atom": "H259", "bonds_angstrom": {"N258": 1.011}}, {"atom": "H260", "bonds_angstrom": {"N258": 1.013}}, {"atom": "H261", "bonds_angstrom": {"Si128": 1.48}}, {"atom": "Si5", "bonds_angstrom": {"O226": 1.648, "N258": 1.796, "Si120": 2.389, "Si111": 2.432}, "bond_angles_degrees": [89.2, 100.4, 109.0, 109.6, 119.0, 123.6]}, {"atom": "Si128", "bonds_angstrom": {"H261": 1.48, "Si131": 2.296, "Si114": 2.32, "Si119": 2.346}, "bond_angles_degrees": [102.8, 102.8, 106.5, 110.2, 113.4, 119.3]}]}, "near_atoms_in_HSE06_angstrom": {"start": {"H261": [-2.6, 0.07, 1.36], "N258": [-1.95, -0.56, 1.83], "Si128": [0.59, -0.75, -1.0], "H259": [-1.18, -0.73, 1.19], "H260": [-1.57, -0.05, 2.62], "Si5": [-0.48, 1.46, -0.89], "Si119": [-1.1, -1.92, -2.16], "Si131": [1.49, -2.29, 0.54], "O191": [0.59, -2.45, 1.88], "Si111": [1.27, 2.77, -1.96], "Si114": [2.61, -0.54, -2.26], "O226": [-0.66, 1.96, 0.67], "O183": [-3.04, -2.37, 0.62], "Si120": [-2.64, 1.51, -2.12], "O221": [2.95, -1.77, 1.04], "Si109": [-1.82, -0.16, -3.54], "O207": [-0.38, 0.82, 3.94], "O225": [-1.0, 3.07, 2.96], "Si166": [-2.74, -3.03, -0.83], "O202": [1.59, 2.26, 3.05], "Si153": [-1.63, 2.97, 1.48], "Si102": [1.91, 1.21, -3.59], "O215": [-3.14, 2.39, 1.4], "Si154": [-0.11, -2.79, 3.29], "O189": [-1.68, -2.85, 3.06], "O254": [3.09, 2.92, 0.96], "Si170": [0.16, 2.34, 3.8], "Si161": [-3.0, -2.25, 2.27], "O256": [-4.17, 1.06, -1.53], "O235": [0.21, -1.68, 4.41], "O247": [-3.91, -1.17, 3.14], "Si163": [-0.09, -0.27, 5.1], "Si104": [3.16, -2.48, -3.45], "Si107": [-2.93, 3.59, -3.23]}, "top, those over 0.1 Å from the start": {"H261": [0.0, 0.0, 0.0], "N258": [-0.77, 0.83, 0.5], "Si128": [0.87, -1.21, -0.98], "H259": [-0.34, 1.1, 1.38], "H260": [-1.65, 0.35, 0.7], "Si5": [-0.89, 2.08, -0.81], "Si119": [-1.01, -2.0, -2.1], "Si131": [1.63, -2.7, 0.56], "O191": [0.59, -2.67, 1.82], "Si111": [1.21, 2.66, -1.92], "Si114": [2.69, -0.68, -2.29], "O226": [-1.17, 3.43, 0.09], "O183": [-2.92, -2.17, 0.71], "Si120": [-2.75, 1.52, -2.17], "O221": [3.05, -2.08, 1.12], "Si109": [-1.79, -0.22, -3.44], "O225": [-0.84, 2.93, 2.64], "Si166": [-2.68, -2.99, -0.73], "Si153": [-1.92, 3.33, 1.53], "Si102": [1.88, 1.09, -3.54], "O189": [-1.73, -2.53, 3.03], "Si161": [-3.16, -2.28, 2.32], "O235": [0.31, -1.67, 4.33], "O247": [-3.8, -0.97, 3.05], "Si104": [3.22, -2.6, -3.47]}, "end, those over 0.1 Å from the start": {"H261": [0.61, 0.0, -0.25], "N258": [-0.97, 1.33, 0.75], "Si128": [0.87, -1.24, -1.03], "H259": [-0.1, 1.08, 1.21], "H260": [-1.59, 0.53, 0.81], "Si5": [-0.86, 2.16, -0.83], "Si131": [1.64, -2.69, 0.58], "O191": [0.58, -2.61, 1.81], "Si114": [2.71, -0.65, -2.32], "O226": [-1.16, 3.59, -0.08], "O183": [-2.96, -2.21, 0.72], "Si120": [-2.74, 1.54, -2.17], "O221": [3.05, -2.04, 1.11], "O225": [-0.74, 3.09, 2.67], "Si166": [-2.71, -3.03, -0.71], "O202": [1.69, 2.14, 3.07], "Si153": [-1.78, 3.13, 1.41], "Si102": [1.88, 1.11, -3.55], "O215": [-3.22, 2.31, 1.37], "O189": [-1.74, -2.61, 3.0], "Si170": [0.21, 2.33, 3.71], "Si161": [-3.18, -2.34, 2.32], "O235": [0.25, -1.65, 4.3], "O247": [-3.8, -1.03, 3.06], "Si104": [3.22, -2.6, -3.47]}}, "other_routes_in_r²SCAN": ["Its top lies 0.00 eV over the given one's, and in it Si153–N258 also forms and Si5–N258 doesn't change as named."], "run_times": ["r²SCAN relaxation in our DFT code (257 atoms): 65 s on 16 vCPUs (AMD EPYC).", "r²SCAN single point with a search for lower states in our DFT code, 5 runs (256 to 260 atoms): 107 to 244 s each on 16 vCPUs (AMD EPYC, AMD EPYC 9R45, Intel Xeon).", "sketches of the reaction's routes from a model of springs: 5 s on 2 vCPUs (AMD EPYC).", "searches for saddles and their ends with a learned potential, and not DFT (260 atoms): 241 s on one shared H100.", "r²SCAN single point in our DFT code, 5 runs (260 atoms): 61 to 110 s each on 16 vCPUs (AMD EPYC, AMD EPYC 9755, Intel Xeon).", "r²SCAN relaxation of a reaction's end in our DFT code, 11 runs (256 to 260 atoms): 71 to 731 s each on 16 vCPUs (AMD EPYC, Intel Xeon).", "search of the reaction's routes with the learned potential PET-MAD (260 atoms): 849 s on 16 vCPUs (Intel Xeon).", "r²SCAN elastic band in our DFT code, 2 runs (260 atoms): 2,099 to 3,705 s each on 16 vCPUs (Intel Xeon).", "HSE06 relaxation in our DFT code (257 atoms): 22 s on one H200.", "HSE06 single point with a search for lower states in our DFT code, 2 runs (256 to 257 atoms): 33 to 37 s each on one H200.", "HSE06 relaxation of a reaction's end in our DFT code, 3 runs (256 to 260 atoms): 257 to 603 s each on 16 vCPUs (AMD EPYC, Intel Xeon).", "HSE06 elastic band in our DFT code (260 atoms): 3,744 s on 32 vCPUs (Intel Xeon).", "HSE06 single point with a search for lower states in our DFT code, 3 runs (260 atoms): 35 to 36 s each on one H100.", "HISS single point with a search for lower states in our DFT code, 3 runs (260 atoms): 50 to 51 s each on one H100.", "HISS single point with a search for lower states in our DFT code, 2 runs (256 to 257 atoms): 46 to 66 s each on one H200.", "RPBE single point with a search for lower states in our DFT code, 5 runs (256 to 260 atoms): 87 to 178 s each on 16 vCPUs (AMD EPYC, Intel Xeon, Intel Xeon Platinum 8488C).", "r²SCAN+rVV10 single point with a search for lower states in our DFT code, 5 runs (256 to 260 atoms): 90 to 365 s each on 16 vCPUs (AMD EPYC, Intel Xeon).", "r²SCAN displacements of hydrogen in our DFT code, 3 runs (260 atoms): 249 to 353 s each on 16 vCPUs (Intel Xeon, Intel Xeon 6975P-C)."]}